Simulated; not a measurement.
{"formula": "ZrNi9Al2", "space_group": "P4/mmm", "property": "electric field gradients and quadrupole couplings", "method": {"name": "r²SCAN", "program": "our DFT code", "known_error": "In our tests on 74 crystals, none a known magnet or with a U, 83 quadrupole couplings lay typically 10% from the measured ones, but small ones can be far off, and in four salts with nearly degenerate d orbitals Fe's Mössbauer splittings were mostly 1.6 to 3 times too large."}, "notes": ["The gradients are for atoms at rest. Vzz is the tensor's principal value of largest size. A coupling is the size of eQVzz/h, for the isotope's tabulated quadrupole moment Q (Stone, IAEA, INDC(NDS)-0833, 2021). A site's number counts its element's sites in the structure's order.", "The gradient at Ni1, Ni2, Ni3 and Ni4 is less sure than the known error says. In our repeats of gradients over 0.3 × 10²¹ V/m² that passed our other checks, our DFT code's and VASP's sizes differed by over a quarter at 17 of 48 sites of Ni and 12 of 44 of Ir, against 4% of all others.", "The gradients are those of the magnetic state, whose order, uneven filling of the orbitals or slight distortion can give a site a gradient or an asymmetry that the structure's symmetry forbids. Where it makes a site's atoms differ, the largest is given. An NQR line leaves out the hyperfine field of that order, which would split it."], "caution": "Some of these results are doubtful; see the notes after them.", "values": {"sites": {"Zr": {"Vzz_1e21_V_per_m2": 0.76, "asymmetry": 0.0, "isotope": "91Zr", "quadrupole_coupling_size_MHz": 3.21, "highest_NQR_line_MHz": 0.964}, "Ni1": {"Vzz_1e21_V_per_m2": -5.27, "asymmetry": 0.0, "isotope": "61Ni", "quadrupole_coupling_size_MHz": 20.7, "highest_NQR_line_MHz": 10.3}, "Ni2": {"Vzz_1e21_V_per_m2": -1.94, "asymmetry": 0.34, "isotope": "61Ni", "quadrupole_coupling_size_MHz": 7.61, "highest_NQR_line_MHz": 3.88}, "Ni3": {"Vzz_1e21_V_per_m2": -0.78, "asymmetry": 0.0, "isotope": "61Ni", "quadrupole_coupling_size_MHz": 3.05, "highest_NQR_line_MHz": 1.52}, "Ni4": {"Vzz_1e21_V_per_m2": -2.06, "asymmetry": 0.24, "isotope": "61Ni", "quadrupole_coupling_size_MHz": 8.08, "highest_NQR_line_MHz": 4.08}, "Al": {"Vzz_1e21_V_per_m2": -0.07, "asymmetry": 0.0, "Vzz_axis": "along c", "isotope": "27Al", "quadrupole_coupling_size_MHz": 0.258, "highest_NQR_line_MHz": 0.077}}}, "structure": {"cell": {"a": 3.617, "c": 10.614}, "sites": [["Zr", "1a", 0, 0, 0], ["Ni", "1c", 0.5, 0.5, 0], ["Ni", "2e", 0, 0.5, 0.5], ["Ni", "2h", 0.5, 0.5, 0.3397], ["Ni", "4i", 0, 0.5, 0.1798], ["Al", "2g", 0, 0, 0.3404]], "relaxed_in": "r²SCAN", "starting_structure": "a calculated one from the Alexandria database"}, "ground_state": {"method": "r²SCAN", "program": "our DFT code", "energy_above_hull_meV_per_atom": 11, "magnetic_order": "ferromagnetic", "kind_of_order_is_decided_in_this_method": false}, "notes_on_the_results": {"notes": ["By Löwdin's projections, Al's p orbital along the axis of Vzz holds 0.85 electrons, and the two across it 0.85 each on average. These counts move charge from anions to cations, so they compare only between sites with like neighbours, and to about 0.03 electron. In our tests an imbalance of under 0.2 electron followed the gradient poorly.", "At Zr, Ni1, Ni2, Ni3 and Ni4, a coarser mesh of k-points may change the gradient by up to a quarter, or by 0.04 × 10²¹ V/m² where it is small.", "The remaining notes are on the crystal's structure and ground state.", "The magnetic order is undecided, since the lowest states are too close to rank with confidence. DFT often gives a metal weak moments that the real one lacks, so this one's may not be real."]}, "run_times": {"this_property": ["Our DFT code, r²SCAN single point with electric field gradients, 2 runs (12 atoms, spin-polarised): 35 s (600 k-points) and 62 s (1,296 k-points) on 16 vCPUs (AMD EPYC).", "Our DFT code, r²SCAN single point (12 atoms, 784 k-points, spin-polarised): 51 s on 16 vCPUs (AMD EPYC).", "Together these used 39 vCPU-minutes."]}}